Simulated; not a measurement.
{"formula": "MgNiPd4Ga2", "space_group": "P4/mmm", "property": "Bader charges", "method": {"name": "r²SCAN, with Bader's analysis of the density", "program": "our DFT code", "known_error": "In our tests on over 100 crystals, our DFT code's and VASP's mean charges of an element differed by 0.01 e in the median, and by about 0.3 e at most, in perchlorates, where our DFT code's match a calculation with all the electrons."}, "notes": ["Sites are numbered by element in the order of the structure's list, and are given only where an element's atoms differ by 0.05 e or more.", "A Bader charge is not an oxidation state: in a salt it's usually smaller, and in an alloy it also counts how the atoms share the space.", "Our own script averages the atoms' charges, and gives any maximum of the density on a bond between two like atoms of a non-metal or metalloid to those atoms.", "Electrons between the atoms, as in an electride, count as an atom's unless the density has a maximum there."], "values": {"mean_charges_e": {"Mg": 1.61, "Ni": 0.12, "Pd": -0.65, "Ga": 0.44}, "charges_of_unlike_sites_e": {"Ga1": 0.64, "Ga2": 0.24}, "mean_basin_volumes_Å3": {"Mg": 5.1, "Ni": 11.4, "Pd": 17.6, "Ga": 12.8}}, "structure": {"cell": {"a": 4.034, "c": 6.919}, "sites": [["Mg", "1a", 0, 0, 0], ["Ni", "1d", 0.5, 0.5, 0.5], ["Pd", "4i", 0, 0.5, 0.2566], ["Ga", "1b", 0, 0, 0.5], ["Ga", "1c", 0.5, 0.5, 0]], "relaxed_in": "r²SCAN", "starting_structure": "a calculated one from the Open Quantum Materials Database"}, "ground_state": {"method": "r²SCAN", "program": "our DFT code", "energy_above_hull_meV_per_atom": 47, "magnetic_order": "none"}, "run_times": {"this_property": ["Our DFT code, r²SCAN single point with Bader charges (8 atoms, 720 k-points): 21 s on 4 vCPUs (AMD EPYC)."]}}